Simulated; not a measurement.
{"fragment": "CNC(CH3)NC", "formula": "C4H3N2", "face": "Ru(0001)", "about": "Part of a network of reactions for the thermal atomic layer deposition of Ru on itself. The slab was cut from the crystal at rev-vdW-DF2's lattice (a = 2.711, c = 4.276 Å), and is 6.4 Å thick, with its lowest 50% of atoms held. In rev-vdW-DF2's tests of this slab with Cl, CO and an adatom, a finer k-mesh than the energies' moved an energy of adsorption by up to 0.01 eV (0.5%), a wider cell (where the site was the same) by 0.01 eV (0.6%), and more held layers by 0.07 eV (3.3%), where the percentages are of those energies' mean size.", "method": "Plane-wave PAW DFT. rev-vdW-DF2 made the structures and vibrations, from starts that learned potentials proposed, and r²SCAN+rVV10, optB88-vdW and RPBE are single points on those structures. optB88-vdW is close kin to rev-vdW-DF2, so their agreement shows little, and RPBE has no dispersion, so it binds large fragments too weakly. A star marks what is adsorbed. Each fragment is alone in its cell on a clean face, where a film that grows is crowded and rough. Energies are electronic, with no zero-point energy unless they say so. The slab is Ru64, with its lowest 32 atoms held, in a cell of 1.02 nm² by 25 Å, with a dipole correction. Its k-mesh is 2×2 shifted for structures and 3×3 shifted for energies, which are extrapolated from a Gaussian smearing of 0.2 eV. Each energy had a search for lower electronic states. rev-vdW-DF2's also tested for a magnet, and the other methods have spin only where it found one. Free molecules and solids were relaxed in rev-vdW-DF2 too, in cells and meshes of their own, and each method has one cutoff for them and the slab. Atoms count as bonded within 1.22 times the sum of their covalent radii plus 0.1 Å, and hollows of different stacking aren't told apart. Wavenumbers are with the slab held still, so by the reduced mass the stretch of a bond to one of its atoms is too low, by up to about half where that atom is much the lighter.", "search": "The learned potential PET-MAD relaxed 64 starts, which were made by docking it at random sites. It then tried 32 changes to the lowest. Another learned potential relaxed 96 more starts. DFT relaxed 2 of the proposed structures.", "known_errors": ["Against 9 binding energies of H, O and small molecules on Ru, Rh and Ir, derived from measurements, the mean absolute error was 0.33 eV (29% of the mean size) in rev-vdW-DF2, 0.49 (43%) in r²SCAN+rVV10, 0.33 (29%) in optB88-vdW and 0.29 (25%) in RPBE. In rev-vdW-DF2, all of them were too strong. RPBE's error is mostly that of NH₃ and two alkanes, which it binds too weakly or not at all. In rev-vdW-DF2, 7 differences between them of over 0.2 eV (0.61 on average) were 25% off, and 100% had the right sign. So rev-vdW-DF2 missed our pass mark (0.2 eV and 25%, with differences under 50% off and 85% right in sign). Trends between faces are barely tested. No measured case had a halogen, a precursor or a large ligand, or was on Mo or a compound.", "A random 75 early fragments were searched again, about three times as hard and from another seed. In rev-vdW-DF2 that found a state over 0.1 eV lower (3% of a mean formation energy) in 6 of them, by at most 0.8 eV. The larger ones among them had had about 50 to 65 starts on PET-MAD, where later ones have 112."], "formation_energy_eV": {"reaction": "4 CH4(g) + 2 NH3(g) → CNC(CH3)NC* + 9.5 H2(g)", "rev-vdW-DF2": 4.58, "r²SCAN+rVV10": 5.28, "optB88-vdW": 4.58, "RPBE": 6.25, "range": "1.67 eV, 32% of their mean size (0.70 eV without RPBE)", "signs": "agree"}, "in_rev-vdW-DF2": {"bonded": "C to 3 Ru (×2)", "bonds_to_the_slab_Å": {"C1–Ru(s)": [2.03, 2.06, 2.13], "C9–Ru(s)": [2.04, 2.06, 2.12]}, "own_bonds_Å": {"C1–N2": 1.3, "N2–C3": 1.35, "C3–C4": 1.49, "C4–H5": 1.1, "C4–H6": 1.1, "C4–H7": 1.1, "C3–N8": 1.35, "N8–C9": 1.3}, "bader_charge_e": -0.89, "bader_charges_e": {"C1": 0.16, "N2": -1.17, "C3": 1.0, "C4": 0.04, "H5": 0.03, "H6": 0.03, "H7": 0.03, "N8": -1.18, "C9": 0.16}, "work_function_eV": {"clean": 5.3, "with_it": 4.98}, "d_band_centre_of_the_bonded_atoms_when_clean_eV": -1.46, "largest_move_of_a_slab_atom_Å": 0.11, "wavenumbers_cm-1": "46 76 135 187 191 275 282 324 354 436 458 568 591 674 839 971 1005 1203 1282 1294 1365 1422 1427 1461 2942 3015 3062", "poses_and_their_eV_above_it_on_the_structures_mesh": [["C to 3 Ru (×2)", 0.0], ["C to 3 Ru (×2); N to 1 Ru (×2)", 0.05]], "structure_Å": "C1 0.00 0.00 1.38; N2 -0.22 -0.28 2.64; C3 0.27 -1.37 3.26; C4 -0.07 -1.56 4.70; H5 -0.17 -0.60 5.21; H6 -1.03 -2.08 4.79; H7 0.69 -2.18 5.19; N8 0.98 -2.33 2.64; C9 1.32 -2.30 1.38; Ru(s) 1.34 -0.75 0.05; Ru(s) -0.04 1.62 0.10; Ru(s) -1.46 -0.78 0.05; Ru(s) 2.70 -3.13 0.10; Ru(s) -0.09 -3.17 0.05"}, "run_times": ["a search for a fragment's poses with the learned potential PET-MAD (73 atoms): 248 s on 16 vCPUs (AMD EPYC).", "relaxations with a learned potential, and not DFT (73 atoms): 19 s on one shared H100.", "rev-vdW-DF2 relaxation of a slab, 3 runs (64 to 73 atoms): 29 to 136 s each on 16 vCPUs (AMD EPYC).", "rev-vdW-DF2 single point on a slab, with a search for lower electronic states, 4 runs (64 to 73 atoms): 18 to 319 s each on 16 vCPUs (AMD EPYC).", "r²SCAN+rVV10 single point on a slab, with a search for lower electronic states, 2 runs (64 to 73 atoms): 115 to 154 s each on 16 vCPUs (AMD EPYC).", "optB88-vdW single point on a slab, with a search for lower electronic states, 2 runs (64 to 73 atoms): 35 to 55 s each on 16 vCPUs (AMD EPYC).", "RPBE single point on a slab, with a search for lower electronic states, 2 runs (64 to 73 atoms): 31 to 41 s each on 16 vCPUs (AMD EPYC).", "rev-vdW-DF2 force constants of an adsorbate by finite differences in the DFT code, 2 runs (73 atoms): 396 to 425 s each on 16 vCPUs (AMD EPYC)."]}